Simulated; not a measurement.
{"formula": "CaCr2O4", "space_group": "Pnma", "property": "electronic permittivity and Born charges", "method": {"name": "HSE06 perturbation theory, with the ions held, on the structure from r²SCAN+U (U = 1 eV on Cr), in its magnetic order and averaged over that order's domains", "program": "dft", "known_error": "In our tests of HSE06 on 15 magnetic insulators, beside four in which it gave no value or didn't finish, the electronic permittivity was typically 6% from the measured one, and no crystal's mean error was much over 10%, except in two compounds of Eu, whose values were 20 and 51% too high."}, "notes": ["The indices and the reflectance, at normal incidence, hold well below the gap and above the vibrations, and the polarisability is by Clausius and Mossotti's relation. A single permittivity is a mean over directions, and the single index and the reflectance follow from the mean electronic permittivity. The principal indices are listed lowest first, and the birefringence is their spread.", "Tensors have x along a and y in the plane of a and b, and a Born tensor is that of the atom at its site's listed position, with a row for each direction of the field. An element's sites are numbered in the structure's order.", "The structure's stability wasn't tested in HSE06.", "The remaining notes are on the crystal's structure and ground state.", "In our tests on oxides, the gap in r²SCAN with a U missed measured ones by 0.5 eV on average, and was about as often too wide as too narrow.", "r²SCAN+U can choose the wrong magnetic order, or give one to a crystal that really has none."], "caution": "Some of these results are doubtful; see the notes after them.", "structure": {"cell": {"a": 9.091, "b": 2.967, "c": 10.64}, "sites": [["Ca", "4c", 0.2404, 0.25, 0.1594], ["Cr", "4c", 0.0596, 0.25, 0.3871], ["Cr", "4c", 0.0836, 0.25, 0.8991], ["O", "4c", 0.0827, 0.25, 0.573], ["O", "4c", 0.2977, 0.25, 0.839], ["O", "4c", 0.3833, 0.25, 0.525], ["O", "4c", 0.4726, 0.25, 0.2852]], "relaxed_in": "r²SCAN+U (U = 1 eV on Cr)", "starting_structure": "a measured one from the Crystallography Open Database"}, "values": {"electronic_permittivity": 4.59, "refractive_index": 2.14, "principal_refractive_indices": [2.089, 2.148, 2.187], "birefringence": 0.098, "reflectance_below_the_gap": 0.132, "electronic_polarisability_Å3_per_formula_unit": 9.33, "electronic_permittivity_tensor": [[4.36, 0, 0], [0, 4.78, 0], [0, 0, 4.61]], "born_charges_e": [{"site": "Ca", "mean": 2.58, "tensor": [[2.82, 0, 0], [0, 2.28, 0], [0.1, 0, 2.63]]}, {"site": "Cr1", "mean": 3.1, "tensor": [[2.49, 0, -0.22], [0, 3.41, 0], [-0.08, 0, 3.38]]}, {"site": "Cr2", "mean": 3.05, "tensor": [[2.87, 0, -0.47], [0, 3.48, 0], [-0.34, 0, 2.79]]}, {"site": "O1", "mean": -2.18, "tensor": [[-1.94, 0, -0.01], [0, -2.4, 0], [0.05, 0, -2.19]]}, {"site": "O2", "mean": -2.2, "tensor": [[-2.71, 0, -0.09], [0, -2.3, 0], [-0.06, 0, -1.58]]}, {"site": "O3", "mean": -2.16, "tensor": [[-1.95, 0, -0.03], [0, -2.35, 0], [-0.08, 0, -2.18]]}, {"site": "O4", "mean": -2.19, "tensor": [[-1.58, 0, 0.4], [0, -2.13, 0], [0.56, 0, -2.85]]}]}, "ground_state": {"method": "r²SCAN+U", "program": "dft", "energy_above_hull_meV_per_atom": 0, "magnetic_order": "antiferromagnetic"}, "notes_on_the_results": {"notes": ["The field's k-mesh was a little too coarse. So HSE06's response is corrected by half of the change that PBEsol+U shows from that mesh to a converged one, since HSE06's electronic permittivity changed by about that share in our tests. Uncorrected, the mean electronic permittivity is 4.56."]}, "run_times": {"this_property": ["HSE06 single point (56 atoms, 6 k-points, spin-polarised): 2.0 min on 16 vCPUs (AMD EPYC).", "HSE06 DFPT permittivity and Born charges with their ground state (56 atoms, 6 k-points, spin-polarised): 65 min on 32 vCPUs (AMD EPYC).", "PBEsol+U single point, 2 runs (56 atoms, spin-polarised): 19 s (24 k-points) and 52 s (72 k-points) on 16 vCPUs (AMD EPYC).", "PBEsol+U single point with band energies, 3 runs (56 atoms, 72 k-points, spin-polarised): from 57 s (bands at 9 k-points) to 2.4 min (bands at 69 k-points) on 16 vCPUs (AMD EPYC), summing to 4.6 min.", "PBEsol+U DFPT permittivity and Born charges with their ground state (56 atoms, 6 k-points, spin-polarised): 6.5 min on 16 vCPUs (AMD EPYC).", "PBEsol+U DFPT permittivity and Born charges with their ground state (56 atoms, 36 k-points, 96-point k-mesh for the field's response in a reduced basis, spin-polarised): 19 min on 32 vCPUs (AMD EPYC).", "Together these used 49 vCPU-hours."]}}